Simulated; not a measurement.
{"formula": "ZnBeSi2O6", "space_group": "Ibam", "property": "band gap", "method": {"name": "HSE06, without phonons or spin–orbit coupling, but for the values that name the coupling", "program": "dft", "known_error": "In our tests on crystals other than halides to which it gave 4 to 6 eV, HSE06 missed 14 measured band gaps by 0.4 eV on average, nearly always too narrow, and 28 edges of absorption by as much, either way."}, "notes": ["HSE06's band edges were sought on its k-mesh, at points where the ground state's bands lie at or near their edges, and where its own levels pointed to a narrower gap. So a place that symmetry doesn't fix is usually taken from those bands, and is only rough.", "Coordinates of k are in the reciprocal axes of the conventional cell."], "structure": {"cell": {"a": 5.156, "b": 10.642, "c": 8.902}, "sites": [["Zn", "4a", 0, 0, 0.25], ["Be", "4b", 0.5, 0, 0.25], ["Si", "8j", 0.2329, 0.3349, 0], ["O", "8j", 0.0262, 0.2209, 0], ["O", "16k", 0.2058, 0.4189, 0.1504]], "relaxed_in": "r²SCAN", "starting_structure": "a calculated one from the Alexandria database"}, "values": {"band_gap_eV": 6.0, "gap_type": "indirect", "valence_top_at": "near k = (0.53, 0, 0)", "conduction_bottom_at": "Γ", "least_direct_gap_eV": 6.44, "least_direct_gap_at": "Γ", "band_gap_with_spin_orbit_eV": 5.99}, "ground_state": {"method": "r²SCAN", "program": "dft", "energy_above_hull_meV_per_atom": 22, "band_gap_eV": 4.67, "magnetic_order": "none"}, "notes_on_the_results": {"notes": ["The gap with spin–orbit coupling is HSE06's, less the 0.01 eV that the coupling takes from the gap in r²SCAN on this structure."]}, "run_times": {"this_property": ["HSE06 single point with band energies (20 atoms, 32 k-points, bands at 1 k-point): 17 s on 16 vCPUs (Intel Xeon).", "r²SCAN+SOC single point with band energies (20 atoms, 45 k-points, with a search for the band edges over many further k-points): 18 s on 16 vCPUs (Intel Xeon).", "Together these used 9.3 vCPU-minutes.", "Of these, the runs added for a study of the band edges with spin–orbit coupling (methods run: r²SCAN+SOC) used 4.8 vCPU-minutes.", "A calculation may also rest on runs that weren't added for it."]}}